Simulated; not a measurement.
{"fragment": "H", "formula": "H", "covered_by": "H*, 3 in the cell, or 2.6 a nm²", "face": "NiSi(111)", "about": "Part of a network of reactions for the thermal atomic layer deposition of NiSi on itself. The slab was cut from the crystal at rev-vdW-DF2's lattice (a = 5.156, b = 3.364, c = 5.600 Å), and is 8.2 Å thick, with its lowest 57% of atoms held and Ni and Si outermost. In rev-vdW-DF2 it had the lowest surface energy, by only 1 to 3%, of 39 endings of 9 low-index faces that aren't polar, each in its smallest cell, at chemical potentials midway between those of the film's equilibria with its two neighbouring solids. In rev-vdW-DF2's tests of this slab with Cl, CO and an adatom, a finer k-mesh than the energies' moved an energy of adsorption by up to 0.01 eV (0.8%), a wider cell (where the site was the same) by 0.009 eV (0.7%), and more held layers by 0.03 eV (2.3%), where the percentages are of those energies' mean size.", "method": "Plane-wave PAW DFT in our DFT code. rev-vdW-DF2 made the structures and vibrations, from starts that learned potentials proposed, and r²SCAN+rVV10, optB88-vdW and RPBE are single points on those structures. optB88-vdW is close kin to rev-vdW-DF2, so their agreement shows little. RPBE has no dispersion, so it binds large fragments too weakly, to the slab and to each other. A star marks what is adsorbed. Energies are electronic, with no zero-point energy unless they say so. PET-MAD ran with D3 dispersion. The slab is Ni42Si48, with its lowest 51 atoms held, in a cell of 1.16 nm² by 22.5 Å, with a dipole correction. Its k-mesh is 2×2 shifted for structures and 3×3 shifted for energies, which are extrapolated from a Gaussian smearing of 0.2 eV. Each energy had a search for lower electronic states. rev-vdW-DF2's also tested for a magnet, and the other methods have spin only where it found one. In a bond or a structure the slab's atoms are marked (s) and the layer's (l), and z is from the slab's highest atom under the layer alone. Atoms count as bonded within 1.22 times the sum of their covalent radii plus 0.1 Å, and hollows of different stacking aren't told apart. Wavenumbers are with the slab held still, so by the reduced mass the stretch of a bond to one of its atoms is too low, by up to about half where that atom is much the lighter. The layer is held still too, so the stretch of a heavy atom's bond to one of its light atoms can be several times too low. The layer's copies are spectators, and whatever the equation names is added to them. Every structure has that same count, which stay whole on the slab but are arranged anew, and its energy is taken against the layer alone, as its own search arranged it, which needn't be the lowest way. What is added can squeeze the spectators into the rest of a small cell, which can cost more than on a wide face at this coverage. Only a metal atom that is added, bare or in a complex, may bond to spectators, and not if one of its ligands is their like. Any other bond to one counts as another species, and so as another step. Whether such a layer would form, or last at a process's temperature, isn't tested here.", "the_layer_alone_in_rev-vdW-DF2": {"copies_by_their_bonds": {"H to 1 Si": 3}}, "known_errors": ["Against 9 binding energies of H, O and small molecules on Ru, Rh and Ir, derived from measurements, the mean absolute error was 0.33 eV (29% of the mean size) in rev-vdW-DF2, 0.49 (43%) in r²SCAN+rVV10, 0.33 (29%) in optB88-vdW and 0.29 (25%) in RPBE. In rev-vdW-DF2, all of them were too strong. RPBE's error is mostly that of NH₃ and two alkanes, which it binds too weakly or not at all. In rev-vdW-DF2, 7 differences between them of over 0.2 eV (0.61 on average) were 25% off, and 100% had the right sign. So rev-vdW-DF2 missed our pass mark (0.2 eV and 25%, with differences under 50% off and 85% right in sign). Trends between faces are barely tested. No measured case had a halogen, a precursor or a large ligand, or was on Mo or a compound.", "That check is of clean faces. Among spectators only two values were checked, water's binding among O on Ru and CO's barrier to burning among O on Rh (with 0.44 of a layer, against the measured 0.5), and the mean absolute error was 0.18 eV (20% of the mean size) in rev-vdW-DF2, 0.33 (37%) in r²SCAN+rVV10, 0.18 (21%) in optB88-vdW and 0.27 (30%) in RPBE. These are too few for a pass.", "A lower arrangement may exist. A fragment that is no step's reactant has seldom had such a start.", "Of 161 random states and tops on covered faces, a search twice as long from another seed found one lower by over 0.1 eV for 29 (18%), by 1.12 eV at most, and only a higher one for 25. It found one for 1 of the 2 that had none.", "In 14 random cases with no spin in the narrower cells, VASP's r²SCAN+rVV10 gave the saddles' heights over their two ends within 0.008 eV of this program's on average (1.0% of their mean size), and 0.04 eV at worst."], "search": "The learned potential PET-MAD relaxed 62 starts, and then 32 changes to the lowest. Some were set aside, as a spectator rose out of contact with the slab (3 starts). Another learned potential relaxed the lowest again. DFT relaxed 5 of the proposed structures.", "reaction": "0.5 H2(g) → H*", "its_energy_eV": {"covered": {"rev-vdW-DF2": -0.22, "r²SCAN+rVV10": -0.32, "optB88-vdW": -0.23, "RPBE": -0.1, "range": "0.22 eV, 101% of their mean size (0.10 eV without RPBE)", "signs": "agree"}, "clean": {"rev-vdW-DF2": -0.61, "r²SCAN+rVV10": -0.74, "optB88-vdW": -0.61, "RPBE": -0.53}}, "rise_from_the_clean_face_eV": {"rev-vdW-DF2": 0.39, "r²SCAN+rVV10": 0.43, "optB88-vdW": 0.39, "RPBE": 0.43, "range": "0.04 eV, 10% of their mean size (0.04 eV without RPBE)", "signs": "agree"}, "in_rev-vdW-DF2": {"bonded": "H to 1 Si", "bonded_on_the_clean_face": "H to 1 Si", "bonds_to_the_slab_Å": {"H1–Si(s)": [1.51]}, "bader_charge_e": -0.63, "work_function_eV": {"the_layer_alone": 4.91, "with_it": 4.91}, "wavenumbers_cm-1": "485 595 2012", "to_the_nearest_spectators_Å": ["H1–H(l) 3.24", "H1–H(l) 3.40", "H1–H(l) 5.28"], "structure_Å": "H1 0.00 0.00 1.21; Si(s) 0.57 -0.22 -0.17; H(l) 1.69 2.76 1.47; H(l) -0.04 -3.39 1.47; H(l) -5.26 -0.36 1.45"}, "run_times": ["a search for a fragment's layers with the learned potential PET-MAD (117 atoms): 1,780 s on 16 vCPUs (AMD EPYC).", "anneals by molecular dynamics, and relaxations with a learned potential, and not DFT (93 atoms): 86 s on one shared H100.", "relaxations with a learned potential, and not DFT, 2 runs (93 to 94 atoms): 1 s each on one shared H100.", "rev-vdW-DF2 relaxation of a slab in our DFT code, 10 runs (93 to 94 atoms): 42 to 98 s each on 16 vCPUs (AMD EPYC, Intel Xeon).", "rev-vdW-DF2 single point on a slab in our DFT code, with a search for lower electronic states, 3 runs (93 to 94 atoms): 102 to 257 s each on 16 vCPUs (AMD EPYC, Intel Xeon).", "a search for a fragment's poses with the learned potential PET-MAD (91 atoms): 100 s on 16 vCPUs (AMD EPYC).", "a search for a fragment's poses among spectators with the learned potential PET-MAD (94 atoms): 196 s on 16 vCPUs (AMD EPYC).", "r²SCAN+rVV10 single point on a slab in our DFT code, with a search for lower electronic states, 2 runs (93 to 94 atoms): 174 to 176 s each on 16 vCPUs (AMD EPYC).", "optB88-vdW single point on a slab in our DFT code, with a search for lower electronic states, 2 runs (93 to 94 atoms): 53 s each on 16 vCPUs (AMD EPYC).", "RPBE single point on a slab in our DFT code, with a search for lower electronic states, 2 runs (93 to 94 atoms): 43 to 50 s each on 16 vCPUs (AMD EPYC).", "rev-vdW-DF2 force constants of an adsorbate by finite differences in our DFT code (94 atoms): 187 s on 16 vCPUs (Intel Xeon)."]}